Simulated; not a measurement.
{"material": "amorphous Co₇₉Ta₁₁Fe₁₀", "nominal_atomic_percent": {"Co": 79.0, "Fe": 10.0, "Ta": 11.0}, "how_its_cells_were_made": "The learned potential PET-OMat-S 1.0 cooled 4 melts of about 100 atoms (starting temperature 1700 to 2100 K) at 14 to 150 K/ps, with its pressure corrected to DFT's, to 45% of their starting temperature, and then to 300 K in a few ps. VASP, in r²SCAN at one k-point, with collinear spin from a ferromagnetic start, then relaxed each glass's atoms and volume at 0 K. So fast a quench leaves more disorder than a real glass has, and the composition may really crystallise or unmix.", "cell": "Number 3 of 4. One cell's values scatter about the glass's.", "atoms_in_the_cell": {"Co": 79, "Fe": 10, "Ta": 11}, "structure": {"method": "A learned potential's quench, relaxed in r²SCAN by VASP.", "cubic_cell_side_angstrom": 10.561, "positions_angstrom": {"Co": [[10.43, 3.2, 10.15], [9.53, 7.08, 4.65], [8.3, 7.33, 2.61], [4.21, 0.24, 3.99], [0.1, 6.22, 2.38], [5.95, 4.24, 8.03], [2.64, 7.21, 6.28], [5.87, 7.21, 2.82], [9.12, 9.85, 1.71], [2.4, 0.75, 2.32], [1.39, 7.76, 10.07], [8.84, 4.89, 3.21], [2.17, 5.9, 8.28], [7.35, 7.78, 5.35], [9.15, 7.02, 7.06], [6.8, 5.15, 1.9], [0.5, 5.76, 6.51], [8.46, 3.09, 1.28], [7.33, 8.4, 7.76], [10.4, 10.45, 7.54], [1.32, 9.9, 9.22], [7.94, 0.16, 8.14], [0.85, 3.99, 8.23], [6.6, 0.7, 3.69], [6.6, 4.8, 10.2], [7.63, 0.97, 1.49], [2.19, 9.88, 7.08], [6.81, 6.07, 6.87], [5.73, 9.01, 4.27], [2.13, 9.25, 3.38], [5.16, 0.41, 1.81], [9.46, 3.08, 5.11], [3.53, 8.94, 5.18], [1.44, 1.56, 8.06], [3.84, 1.65, 0.59], [0.35, 0.14, 3.45], [5.28, 9.03, 0.11], [8.03, 6.77, 9.21], [1.62, 1.19, 10.48], [8.72, 5.12, 5.64], [9.59, 2.19, 7.61], [3.06, 9.64, 0.44], [4.36, 5.85, 7.2], [4.35, 0.1, 6.72], [0.71, 9.09, 5.39], [4.21, 8.97, 2.38], [0.35, 4.8, 4.34], [0.84, 7.96, 7.61], [2.33, 5.04, 2.72], [3.62, 0.68, 8.93], [6.23, 0.76, 10.16], [5.38, 4.28, 5.54], [9.02, 1.51, 3.44], [9.7, 7.84, 0.54], [5.68, 9.77, 8.55], [6.8, 9.25, 2.01], [1.11, 2.58, 3.7], [0.99, 3.18, 6.15], [1.96, 7.54, 1.74], [10.51, 8.44, 2.95], [6.98, 5.74, 4.3], [2.58, 3.21, 9.64], [6.57, 10.08, 6.12], [9.03, 9.23, 6.27], [10.45, 0.96, 5.54], [10.49, 1.53, 1.61], [6.95, 7.26, 0.63], [1.31, 6.99, 4.34], [0.01, 3.88, 2.08], [9.55, 8.68, 8.87], [5.18, 8.17, 6.79], [5.03, 6.66, 5.12], [7.73, 9.32, 10.24], [4.06, 4.18, 0.97], [6.08, 1.56, 7.75], [5.66, 6.97, 9.05], [10.42, 6.24, 9.07], [7.37, 3.25, 6.54], [0.83, 9.74, 1.11]], "Fe": [[5.07, 2.79, 9.61], [4.11, 5.1, 9.36], [2.01, 2.95, 1.43], [8.46, 9.66, 4.03], [7.68, 2.6, 9.51], [5.39, 1.83, 5.49], [6.02, 2.84, 1.34], [3.46, 7.05, 3.56], [4.84, 5.01, 3.17], [8.07, 1.18, 5.78]], "Ta": [[2.83, 4.73, 5.23], [1.58, 5.3, 0.22], [9.03, 5.4, 0.54], [4.06, 2.62, 3.28], [3.67, 2.99, 7.33], [2.42, 1.17, 5.33], [8.82, 4.57, 8.13], [4.32, 6.72, 0.88], [9.65, 0.69, 9.94], [7.07, 3.19, 3.8], [3.47, 8.26, 8.66]]}}, "density": {"method": "The volume that VASP's r²SCAN gave after the learned potential's quench.", "known_error": "Against 31 measured amorphous metals it was 3% high on average, and its root-mean-square error in a change was 9%.", "g_per_cm3": 10.2}}